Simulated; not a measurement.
{"material": "amorphous Ti₃₉Y₃₅Zr₂₆ oxide", "nominal_atomic_percent": {"O": 64.6, "Ti": 13.81, "Y": 12.39, "Zr": 9.2}, "how_its_cells_were_made": "The learned potential PET-MAD-S 1.6 cooled 6 melts of about 98 atoms (starting temperature 3600 to 4300 K) at 80 to 250 K/ps, with its pressure corrected to DFT's, to 45% of their starting temperature, and then to 300 K in a few ps. VASP, in r²SCAN+rVV10 without spin, then relaxed each glass's atoms and volume at 0 K. Springs kept the hot anions from pairing. So fast a quench leaves more disorder than a real glass has, and the composition may really crystallise or unmix.", "cell": "Number 5 of 6. One cell's values scatter about the glass's.", "atoms_in_the_cell": {"O": 64, "Ti": 14, "Y": 12, "Zr": 9}, "structure": {"method": "A learned potential's quench, last relaxed in r²SCAN+rVV10 by our DFT code.", "cubic_cell_side_angstrom": 10.663, "positions_angstrom": {"O": [[3.01, 5.03, 8.44], [4.2, 8.89, 7.4], [3.68, 9.95, 9.81], [10.06, 7.71, 1.45], [9.59, 3.39, 7.76], [2.19, 1.06, 0.54], [8.55, 9.99, 5.03], [5.37, 2.7, 0.41], [1.72, 3.07, 6.87], [5.48, 8.06, 9.66], [6.13, 5.44, 4.75], [7.72, 1.7, 3.66], [5.99, 10.47, 4.56], [5.6, 3.68, 8.23], [4.92, 9.6, 1.85], [4.28, 6.81, 3.5], [7.53, 2.26, 9.25], [1.18, 9.03, 10.66], [3.21, 7.49, 0.5], [0.42, 1.02, 8.98], [7.02, 4.41, 1.85], [3.04, 6.71, 6.11], [9.84, 9.2, 7.57], [2.85, 0.48, 2.69], [6.36, 2.49, 5.79], [10.61, 2.44, 4.68], [8.83, 4.45, 4.48], [3.92, 4.3, 5.96], [5.21, 6.35, 7.57], [0.95, 0.05, 5.3], [5.15, 5.46, 10.33], [9.28, 7.42, 5.97], [8.17, 7.17, 3.5], [8.22, 2.19, 1.01], [2.98, 4.15, 0.47], [3.43, 2.4, 9.01], [0.72, 5.97, 10.49], [8.3, 1.15, 6.96], [0.16, 3.51, 10.44], [7.74, 5.19, 7.16], [1.47, 2.97, 2.41], [5.65, 0.7, 7.93], [0.64, 5.7, 7.44], [6.81, 7.85, 5.78], [5.11, 1.67, 2.82], [7.88, 7.73, 10.6], [8.17, 4.86, 10.08], [8.92, 0.01, 10.07], [3.59, 9.27, 4.62], [4.28, 4.14, 2.69], [1.13, 5.07, 4.83], [2.0, 5.94, 2.1], [10.45, 0.3, 2.41], [2.66, 0.46, 7.25], [10.22, 4.8, 2.19], [6.03, 7.1, 1.64], [6.39, 10.42, 10.32], [1.63, 8.31, 7.97], [3.44, 1.49, 4.94], [0.91, 8.13, 5.47], [1.73, 8.58, 2.5], [7.56, 9.39, 2.12], [9.44, 6.85, 8.64], [7.23, 9.32, 8.07]], "Ti": [[7.13, 3.42, 0.28], [4.24, 4.06, 9.44], [6.37, 8.58, 0.57], [0.16, 7.54, 7.11], [4.71, 5.96, 5.94], [1.11, 4.46, 1.07], [4.23, 0.28, 3.98], [10.54, 4.11, 3.92], [7.36, 0.9, 5.16], [5.2, 9.73, 8.6], [1.21, 7.42, 1.03], [7.55, 0.45, 8.95], [8.25, 8.92, 6.51], [2.12, 4.74, 6.63]], "Y": [[6.75, 0.69, 1.75], [6.97, 6.45, 8.89], [3.47, 7.21, 8.83], [6.21, 3.53, 3.7], [9.53, 9.04, 3.18], [6.01, 8.24, 3.66], [2.21, 7.02, 4.05], [4.21, 2.21, 6.9], [9.79, 8.7, 9.81], [10.32, 1.44, 0.4], [8.37, 6.15, 1.57], [0.0, 1.55, 6.89]], "Zr": [[2.42, 9.38, 6.28], [7.5, 3.18, 7.44], [3.58, 2.53, 1.68], [2.37, 0.77, 9.21], [2.95, 9.68, 1.15], [10.1, 4.92, 8.98], [4.21, 5.91, 1.59], [1.1, 1.11, 3.66], [7.97, 6.07, 5.3]]}}, "density": {"method": "The volume that VASP's r²SCAN+rVV10 gave after the learned potential's quench.", "known_error": "It was 4% from the measured density (root mean square) in 45 oxide glasses and dense films.", "g_per_cm3": 4.91}, "thermal_conductivity": {"method": "Calculated by the harmonic theory of Allen and Feldman, in r²SCAN+rVV10 without spin, by our plane-wave PAW DFT code. That relaxed the cell's atoms again at its volume, to 0.003 eV/Å, and found its force constants by perturbation theory, at 500 eV and Γ. They were interpolated to 4×4×4 wavevectors, with the long-ranged forces of the Born charges. A mode's diffusivity sums its couplings to the others by the heat flux, and we gave that sum's delta function a Gaussian's standard deviation of 1.1 meV, which is four spacings of the lower half of the modes. The modes have Bose–Einstein statistics, and the structure is frozen at every temperature. Anharmonicity, the long free paths of sound waves, any electrons' heat and a film's interfaces are left out.", "known_error": "It usually reads low, and it failed its check on films. For about 55 bulk oxide glasses at room temperature, it gave a median 0.8 of the measured value, and 0.65 to 1.1 for eight in ten. About a quarter of those were measured as diffusivities, which we multiplied by our own heat capacities. For 19 oxide and nitride films the median was 0.8 too, but that range was 0.5 to 1.6, and it predicted the changes between one laboratory's films no better than assuming none. In–Zn and In–Ga–Zn oxides read 0.45 to 0.75, and no oxide of Hf or Zr could be checked. Other temperatures are nearly unchecked, and the cold values can be much lower still, as Si₃N₄'s was at 100 K.", "at_300_k_w_per_m_k": 1.02, "along_x_y_and_z_at_300_k_w_per_m_k": [1.01, 1.03, 1.02], "by_temperature_w_per_m_k": {"100 K": 0.506, "150 K": 0.708, "200 K": 0.85, "250 K": 0.95, "300 K": 1.02, "400 K": 1.11, "500 K": 1.15, "600 K": 1.18}}, "dielectric_response": {"method": "Perturbation theory in r²SCAN+rVV10 by our DFT code, on a shifted 2×2×2 mesh, with the ions' part from the harmonic modes at Γ. One soft mode can dominate that part in a cell.", "known_error": "These weren't themselves checked against measurements. In 356 oxide cells both constants were a median 2% above those of a method in VASP, whose static constant erred by about 25% against measured oxides. That one was 1.6 to 1.8 times too high for five of nine films with much La or Zr, and only 0.4 to 0.6 of the four highest measured constants, those of Nb₂O₅, SrTa₂O₆, LaLuO₃ and a bismuth borate.", "electronic_dielectric_constant": 4.72, "static_dielectric_constant": 33.0, "mean_born_charges_e": {"O": -2.54, "Ti": 4.78, "Y": 4.07, "Zr": 5.22}}, "notes_on_the_results": {"remarks": ["2 of the 6 melts showed Bragg peaks at first, and ended amorphous only when cooled again, faster."]}, "run_times": ["r²SCAN+rVV10 relaxation, perturbation theory with a field and Allen–Feldman sums in our DFT code (99 atoms): 562 s on 16 vCPUs (AMD EPYC)."]}